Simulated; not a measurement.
{"formula": "SrIr3Ga4", "space_group": "P4/mmm", "property": "relaxed structure and formation energy", "method": {"name": "r²SCAN", "program": "our DFT code", "known_error": "On alloys and other crystals with few anions or none in our tests, it missed measured formation enthalpies by 0.05 eV per atom and volumes by 1.5% on average. Its competing phases and elements may have used any of our builds. Put on one zero, their energies agreed within 0.13 meV per atom in nine of ten, but about one magnetic run in fifty ended in another state."}, "notes": ["A learned potential took the relaxation's first steps, and DFT finished it. No distortion of lower symmetry was looked for, except any that an order of spins or orbitals brings, so the crystal may be unstable against one.", "The values with spin–orbit coupling rest on a further run, with no atom moved. All the others leave it out. In our tests on six compounds, our DFT code and VASP differed by 0.01 eV per atom on average in the coupling's effect on the formation energy.", "The hull is built from a list of measured and predicted phases of these elements, in the same method. Most of those were relaxed by a learned potential and then loosely by DFT, which in a few left the potential's cell as it was.", "In our tests the cohesive energies of 22 transition metals missed by 0.4 eV per atom on average, and a compound carries its elements' errors in proportion.", "The states at the Fermi level are averaged over about 0.1 eV.", "A label such as Ir1 counts that element's sites, in the structure's order.", "The formation energy is relative to fcc Sr (ferromagnetic in r²SCAN, unlike the real metal; the moments lower that metal by about 8 meV per Sr atom), fcc Ir and α-Ga.", "Our list of phases has no other structure of this formula, so none was compared."], "structure": {"cell": {"a": 4.253, "c": 8.132}, "sites": [["Sr", "1a", 0, 0, 0], ["Ir", "1b", 0, 0, 0.5], ["Ir", "2h", 0.5, 0.5, 0.1523], ["Ga", "4i", 0, 0.5, 0.3256]], "relaxed_in": "r²SCAN", "before_relaxation": {"source": "a calculated one from the Alexandria database", "space_group": "P4/mmm", "cell": {"a": 4.303, "c": 8.185}, "sites": [["Sr", "1a", 0, 0, 0], ["Ir", "1b", 0, 0, 0.5], ["Ir", "2h", 0.5, 0.5, 0.1528], ["Ga", "4i", 0, 0.5, 0.3253]]}}, "values": {"formation_energy_eV_per_atom": -0.515, "energy_above_hull_meV_per_atom": 99, "cohesive_energy_eV_per_atom": 4.83, "band_gap_eV": 0.0, "states_at_fermi_level_per_eV_per_atom": 0.45, "unenhanced_sommerfeld_coefficient_mJ_per_K2_per_mol_of_atoms": 1.07, "density_g_per_cm3": 10.65, "volume_Å3_per_atom": 18.38, "magnetic_order": "none", "formation_energy_with_spin_orbit_eV_per_atom": -0.502, "band_gap_with_spin_orbit_eV": 0.0, "states_at_fermi_level_with_spin_orbit_per_eV_per_atom": 0.46, "dimensions_of_bonding": 3, "is_polar": false, "nearest_neighbours_Å": {"Ir–Ir": 2.48, "Ir–Ga": 2.55, "Sr–Ir": 3.25}, "neighbours": {"Sr": "8 Ir at 3.25 Å and 8 Ga at 3.40 Å", "Ir1": "8 Ga at 2.56 Å [cube]", "Ir2": "1 Ir at 2.48 Å, 4 Ga at 2.55 Å and 4 Sr at 3.25 Å", "Ga": "4 Ir (2 at 2.55 and 2 at 2.56 Å), 5 Ga (1 at 2.84 and 4 at 3.01 Å) and 2 Sr at 3.40 Å"}, "lowest_mixture_of_other_formulas": [{"formula": "SrIr2Ga2", "space_group": "Fddd", "share_of_atoms": 0.417, "formation_energy_eV_per_atom": -0.674, "structure_is_by_analogy": true}, {"formula": "Ir3Ga5", "space_group": "P-4n2", "share_of_atoms": 0.333, "formation_energy_eV_per_atom": -0.517, "structure_is_from": "the Materials Project"}, {"formula": "SrIr2Ga3", "space_group": "Cmcm", "share_of_atoms": 0.25, "formation_energy_eV_per_atom": -0.643, "structure_is_from": "OQMD"}], "energy_above_that_mixture_meV_per_atom": 99}, "notes_on_the_results": {"notes": ["No lower state came from starting with parallel or opposed spins."]}, "run_times": {"relaxation_and_ground_state": ["The learned potential PET-MAD, first guess at the structure, which DFT may not use (8 atoms): 12 s on 4 vCPUs (Intel Xeon).", "Our DFT code, r²SCAN single point, 12 runs: from 7 s (8 atoms, 192 k-points, light settings) to 27 s (16 atoms, 128 k-points, spin-polarised, light settings) on 4 vCPUs (AMD EPYC), summing to 3.0 min.", "Our DFT code, r²SCAN relaxation (8 atoms, 294 k-points, 6 steps): 19 s on 4 vCPUs (AMD EPYC).", "Our DFT code, r²SCAN relaxation (8 atoms, 576 k-points, 4 steps): 10 s on 16 vCPUs (AMD EPYC).", "Our DFT code, r²SCAN single point with band energies (8 atoms, 294 k-points, bands at 158 k-points): 12 s on 4 vCPUs (AMD EPYC).", "Our DFT code, r²SCAN single point with density of states (8 atoms, 128 k-points, 1,024-point k-mesh for the density of states): 11 s on 4 vCPUs (AMD EPYC).", "Our DFT code, r²SCAN+SOC single point with density of states (8 atoms, 128 k-points, 1,024-point k-mesh for the density of states): 18 s on 16 vCPUs (AMD EPYC).", "Together these used 23 vCPU-minutes."]}}